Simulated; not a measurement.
{"property": "binding of a point defect to a dislocation", "host": "GaN", "host_structure": "wurtzite", "dislocation": "threading edge (a-type) dislocation", "burgers_vector": "1/3⟨11-20⟩, 3.18 Å long", "line": "[0001]", "glide_plane": "{1-100}", "form": "8 ring (rings as seen along the line), which in r²SCAN lies 0.12 eV/Å above the lowest form found", "defect": "Ga vacancy", "series": ["Substitutes for Ga, and its vacancy, at the threading edge (a-type) dislocation (8 ring) in GaN, by defect", "Ga vacancy at the dislocations of GaN, by dislocation"], "definition": "The defect's energy in the perfect crystal less that at its best place found at the core, each over the same cell without it, so that a positive value means attraction. The defect is defined by the atoms added and removed, and may take any shape. The main value has the Fermi level at the middle of each method's own gap, and on each side the charge that HSE06 makes stable there, among those found. The cores' own bands keep their filling.", "cell": "A periodic cell of 680 atoms, 10.4 Å long along the line, has two straight dislocations of opposite sign. Each lies 18 Å from the nearest other, and the cell was strained to cancel its mean stress, except along the line. One dislocation takes the defect.", "method": "Plane-wave PAW DFT in our DFT code, at 0 K, with no vibrations or spin–orbit coupling. Every run has a cutoff of 330 eV (the middle of its fade, and below the program's default for many elements) and Gaussian smearing of 0.01 eV. r²SCAN relaxed the structures, at its own lattice. The values in HSE06 and a dielectric-dependent r²SCAN hybrid (18.4% exact exchange, which is 1/ε∞ in r²SCAN) are single points on those. Each supercell's energy follows our DFT code's search for lower electronic states, magnetic ones included. The reference is a perfect supercell of 672 atoms with the same length along the line. Forces are under 0.02 eV/Å, at the k-point (¼, ¼, ¼). Charged cells have Kumagai and Oba's correction, with r²SCAN's static permittivity (a mean of 9.9), and the two cells are aligned by the potential at the atoms farthest from the cores. A charge counts only where our own test finds its carriers bound to the defect, and not spread through the cell or along a core. A carrier that only a hybrid's own relaxation would trap is missed.", "search": "At the core the learned potential PET-MAD made 61 relaxations, from unlike sites and from random leaps. At each charge of the main search another learned potential relaxed 41 starts. In 192 more in all, a neighbour had filled the vacancy. DFT relaxed 31 structures: the lowest of those and some sites picked for their strain or bonding, and at other charges its own lowest and some with a bond opened. The perfect crystal was searched likewise, with 13 in DFT.", "known_errors": "This kind of calculation missed its small check against measurements. In Si, r²SCAN binds neutral O 44% and neutral B 90% more strongly than measured, and neutral Au 53% more weakly, though measurements average over sites. A weaker check of sites, mostly against images of nitride alloys, passed with 9 of 10: in eight cases in GaN, AlN and diamond (four from one experiment) r²SCAN puts the solute on the observed side of the core, as its size alone would, and in GaN it picks the dislocation that gathers more Al, but not the one that gathers more Mg. Binding energies in other hosts, and the charge levels, are unchecked. In 15 repeats, a cell with 1.8 times the atoms changed r²SCAN's binding by 0.025 eV (3%) on average, and by up to 0.08 eV (20%) for a charged dopant in GaAs. In 5, a longer line changed it by 0.016 eV (1%) on average. In 29 random cases, two searches from different seeds, one twice as wide and neither with exchanges of atoms, gave main values within 0.05 eV in 25. For a vacancy and an interstitial in SiC they differed by 0.6 and 0.7 eV (19 and 66%). In 6 cases the energy at some charge differed by over 0.1 eV, so the other charges and the levels are less sure. On 67 bindings in 14 semiconductors, r²SCAN in VASP differed by 0.024 eV (2%) on average, and at most by 0.18 eV (43%), for Cu in InP. That leaves out five in which VASP ended in another spin state, and those in which it gave no value. In 58 tests of r²SCAN, PBEsol and RPBE on small cells, these settings gave forces within 0.5% of those at 600 eV with the default cores.", "doubts": ["Some of these results are doubtful; see the notes after them."], "charge": {"at_the_core": 0, "in_the_perfect_crystal": -1}, "binding_energy_eV": {"r²SCAN": 5.76, "HSE06": 6.42, "dielectric-dependent r²SCAN hybrid": 5.98}, "agreement": "All find attraction. They span 0.66 eV, or 11% of their mean size.", "by_charge": {"+3": {"r²SCAN at the core": "2 Ga + 3 N at 2.01–2.51 Å from the defect's middle, 0.0 μB, but not stable while the clean core is neutral, so the core itself may hold these carriers", "r²SCAN in the perfect crystal": "1 N + 3 Ga at 2.09–2.31 Å from the defect's middle, 0.0 μB"}, "+2": {"r²SCAN at the core": "2 Ga + 1 N at 1.96–2.04 Å from the defect's middle, 1.0 μB", "r²SCAN in the perfect crystal": "3 Ga + 1 N at 2.02–2.12 Å from the defect's middle, 1.0 μB, and metastable, as freeing carriers to a band gains 0.17 eV"}, "+1": {"r²SCAN at the core": "2 Ga + 1 N at 1.65–2.16 Å from the defect's middle, 0.0 μB", "r²SCAN in the perfect crystal": "4 N at 2.19–2.20 Å from the defect's middle, 0.0 μB", "binding_eV": {"r²SCAN": 6.9, "HSE06": 7.26}}, "0": {"r²SCAN at the core": "2 Ga at 1.61–1.62 Å from the defect's middle, 1.0 μB", "r²SCAN in the perfect crystal": "4 N at 2.13–2.14 Å from the defect's middle, 3.0 μB", "binding_eV": {"r²SCAN": 5.94, "HSE06": 6.55}}, "−1": {"r²SCAN at the core": "2 Ga + 1 N at 1.59–2.13 Å from the defect's middle, 0.0 μB, and metastable, as freeing carriers to a band gains 0.08 eV", "r²SCAN in the perfect crystal": "4 N at 2.06–2.18 Å from the defect's middle, 2.0 μB"}, "−2": {"r²SCAN at the core": "2 N at 1.80–1.82 Å from the defect's middle, 1.0 μB", "r²SCAN in the perfect crystal": "4 N at 2.11–2.18 Å from the defect's middle, 1.0 μB", "binding_eV": {"r²SCAN": 3.91, "HSE06": 3.98}}, "−3": {"r²SCAN at the core": "2 N at 1.90–1.91 Å from the defect's middle, 0.0 μB", "r²SCAN in the perfect crystal": "4 N at 2.09–2.17 Å from the defect's middle, 0.0 μB", "binding_eV": {"r²SCAN": 3.28, "HSE06": 3.37}}}, "charge_levels": {"about": "Transitions between the charges that count, in eV above the perfect crystal's valence edge, so with no shallow, hydrogen-like ones. HSE06 has only the charges that r²SCAN makes stable, or nearly so, in or near its gap, at the core or in the crystal. The core's are given only within the window in which the clean core stays neutral, as judged by the clean array's bands and by opening or forming a bond to trap two carriers, with like trials of one. Here it's narrowed by a deeper trap, which separate runs found by relaxing a guest's charged form without the guest.", "r²SCAN": {"crystal's_gap": 2.37, "in_the_perfect_crystal": {"+3/0": 0.07, "0/−1": 1.0, "−1/−2": 1.33, "−2/−3": 1.77}, "window": [0.5, 2.03], "at_the_core": {"+1/0": 1.02}, "binding_eV_with_the_Fermi_level_at_the_window's_ends": [6.46, 3.95]}, "HSE06": {"crystal's_gap": 3.21, "in_the_perfect_crystal": {"+3/0": 0.79, "0/−1": 1.47, "−1/−2": 1.78, "−2/−3": 2.27}, "window": [0.65, 2.76], "at_the_core": {"+2/+1": 1.08, "+1/0": 1.42}, "binding_eV_with_the_Fermi_level_at_the_window's_ends": [7.32, 3.79]}}, "by_place": {"about": "r²SCAN's binding at each unlike place that it relaxed, with the charge −3 there and in the perfect crystal. It leaves out 2 where the defect didn't hold that charge or the other dislocation changed, which may be lower. A vacancy that hopped has no volume here.", "columns": ["x from the core's middle (Å)", "y", "the clean site's volume (% over the crystal's)", "nearest atoms", "binding (eV)"], "rows": [[-0.1, -0.7, 6.8, "2 N at 1.90–1.91 Å from the defect's middle", 3.28], [-0.1, -0.7, null, "2 N at 1.91 Å from the defect's middle", 3.28], [-12.0, 0.3, -1.0, "4 N at 2.07–2.21 Å from the defect's middle", 0.03, "between the dislocations"]]}, "structures_in_r²SCAN": {"about": "Of the main states. Atoms are given in Å from the middle of the defect, with z along the line, and at the core y normal to {1-100}. The crystal's nearest neighbours are 1.95 Å apart.", "clean_core": {"period_ang": 5.18, "in_5.18_ang_of_line": {"rings_of_3_4_5_or_7_atoms": {}, "atoms_without_their_four_usual_neighbours": {"Ga bonded to 3 N": 1, "N bonded to 3 Ga": 1}}, "shortest_and_longest_bonds_ang": {"Ga–N": [1.82, 2.22]}, "least_and_greatest_bond_angle_deg": [90, 129]}, "at_the_core": {"ang_from_the_core's_middle": 0.4, "side": "the extra half-plane's (compressed)", "nearest_atoms": "2 Ga at 1.61–1.62 Å from the defect's middle", "moment_added_to_the_cell_muB": 1.0, "shape": "An atom of the other element has filled the vacancy, which leaves an antisite and a vacancy of that element.", "atoms": ["Ga 1.15 -0.94 0.62", "Ga -1.17 -0.93 0.62", "N -0.01 -0.35 -2.19", "N 2.50 0.25 0.01", "N -2.53 0.27 0.01", "N -0.02 2.73 0.08", "Ga 1.91 2.01 0.69", "Ga -1.95 2.03 0.68", "N 1.16 -0.99 -2.59", "N -1.19 -0.98 -2.59", "N 1.46 -2.77 -0.01", "N -1.48 -2.76 -0.01", "N 1.48 -1.04 2.57", "Ga 2.48 0.27 -1.92", "N -1.50 -1.03 2.57", "Ga -2.51 0.28 -1.92", "Ga -0.02 2.73 -1.91", "Ga -0.01 -0.33 3.38"]}, "in_the_perfect_crystal": {"nearest_atoms": "4 N at 2.06–2.18 Å from the defect's middle", "ang_off_its_site": 0.0, "host_atoms_that_moved_over_0.3_bonds": 0, "moment_added_to_the_cell_muB": 2.0, "charge_correction_eV": 0.06, "atoms": ["N 0.02 0.01 2.06", "N -1.71 -0.99 -0.72", "N 1.78 -1.02 -0.73", "N 0.00 2.05 -0.73", "Ga -1.55 -0.90 2.53", "Ga 1.56 -0.90 2.56", "Ga 0.00 1.80 2.56", "Ga -3.14 -0.01 -0.02", "Ga -1.58 -2.71 -0.02", "Ga -1.59 -0.92 -2.58", "Ga 1.56 -2.77 0.01", "Ga -1.62 2.74 0.01", "Ga 3.19 0.02 0.02", "Ga 1.61 2.75 0.02", "Ga 1.57 -0.91 -2.63", "Ga -0.01 1.81 -2.63", "N -0.01 0.00 -3.27"]}}, "notes_on_the_results": {"doubts": ["This form of the core is metastable, and its atoms have moved, so part of the binding may be its own fall towards a lower form."]}, "run_times": ["r²SCAN relaxation of the host alone in the dipole's cell, with a search for lower electronic states, in our DFT code (680 atoms): 1,029 s on 32 vCPUs (AMD EPYC).", "a search of a defect's sites and shapes, with the learned potential PET-MAD, 2 runs (672 to 680 atoms): 213 to 536 s each on 16 vCPUs (AMD EPYC).", "r²SCAN relaxation of the defect in the dipole's cell, with a search for lower electronic states, in our DFT code, 31 runs (679 atoms): 41 to 288 s each on one H100.", "relaxations with a learned potential, and not DFT, 27 runs (671 to 679 atoms): 6 to 21 s each on one shared H100.", "HSE06 single point of the defect in the dipole's cell, with a search for lower electronic states, in our DFT code, 6 runs (679 atoms): 85 to 427 s each on one H100.", "HSE06 single point of the host alone in the dipole's cell, with a search for lower electronic states, in our DFT code (680 atoms): 77 s on one H200.", "r²SCAN relaxation of carriers that the clean core traps, in the dipole's cell, with a search for lower electronic states, in our DFT code, 2 runs (680 atoms): 3,060 to 13,334 s each on 32 vCPUs (AMD EPYC).", "r²SCAN relaxation of carriers that the clean core traps, in the dipole's cell, with a search for lower electronic states, in our DFT code, 7 runs (680 atoms): 47 to 89 s each on one H100.", "r²SCAN relaxation of the host after the guest has left, in the dipole's cell, with a search for lower electronic states, in our DFT code (680 atoms): 53 s on one H100.", "HSE06 single point of carriers that the clean core traps, in the dipole's cell, with a search for lower electronic states, in our DFT code (680 atoms): 86 s on one H100.", "dielectric-dependent r²SCAN hybrid single point of the defect in the dipole's cell, with a search for lower electronic states, in our DFT code (679 atoms): 111 s on one H100.", "dielectric-dependent r²SCAN hybrid single point of the host alone in the dipole's cell, with a search for lower electronic states, in our DFT code (680 atoms): 110 s on one H100.", "r²SCAN relaxation of the host alone in the perfect supercell, with a search for lower electronic states, in our DFT code (672 atoms): 531 s on 32 vCPUs (AMD EPYC).", "r²SCAN relaxation of the defect in the perfect supercell, with a search for lower electronic states, in our DFT code, 6 runs (671 atoms): 727 to 14,250 s each on 32 vCPUs (AMD EPYC, Intel Xeon).", "r²SCAN relaxation of the defect in the perfect supercell, with a search for lower electronic states, in our DFT code, 7 runs (671 atoms): 38 to 242 s each on one H100.", "HSE06 single point of the defect in the perfect supercell, with a search for lower electronic states, in our DFT code (671 atoms): 89 s on one H100.", "HSE06 single point of the host alone in the perfect supercell, with a search for lower electronic states, in our DFT code (672 atoms): 81 s on one H100.", "HSE06 single point of the defect in the perfect supercell, with a search for lower electronic states, in our DFT code, 5 runs (671 atoms): 81 to 95 s each on one H200.", "dielectric-dependent r²SCAN hybrid single point of the defect in the perfect supercell, with a search for lower electronic states, in our DFT code (671 atoms): 157 s on one H200.", "dielectric-dependent r²SCAN hybrid single point of the host alone in the perfect supercell, with a search for lower electronic states, in our DFT code (672 atoms): 99 s on one H200."]}